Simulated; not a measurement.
{"formula": "NbVAl", "space_group": "Pnma", "property": "magnetic ground state among collinear orders", "method": {"name": "r²SCAN", "program": "dft", "known_error": "On metals of V to Ni other than oxides and halides in our tests, it told rightly whether a magnet has a net moment or is an antiferromagnet in 82 of 96, made strong magnets' net moments 14% too large on average, and gave moments to 13 of 22 that have no magnetic order. Its competing phases and elements may have used any of our builds. Put on one zero, their energies agreed within 0.13 meV per atom in nine of ten, but about one magnetic run in fifty ended in another state."}, "notes": ["The moments are spins alone, and a site's is that within a sphere whose radius is about 0.4 of its atom's shortest bond.", "Plain r²SCAN's moments in the antiferromagnetic metals that we tested were about right where the measured ones are large, but 1 to 2 μB too high where those are about 2 μB or less. Plain r²SCAN also gives moments, small or large, to many metals that have no magnetic order."], "caution": "Some of these results are doubtful; see the notes after them.", "values": {"magnetic_order": "antiferromagnetic", "kind_of_order_is_decided_in_this_method": true, "net_moment_μB_per_formula_unit": 0.0, "site_moments_μB": {"Nb": [0.08, -0.08], "V": [1.49, -1.49]}, "list_of_orders": [{"order": "spins opposed in all of the V–V pairs at 3.45 Å, half at 3.65 Å and none at 4.43 Å", "energy_meV_per_magnetic_atom": -6.8}, {"order": "the ground state's order (spins opposed in all of the V–V pairs at 3.45 Å, all at 3.65 Å and none at 4.43 Å)", "energy_meV_per_magnetic_atom": -2.6}, {"order": "parallel spins (1.1 μB on V)", "energy_meV_per_magnetic_atom": 0}, {"order": "spins opposed in 3/4 of the V–V pairs at 3.45 Å, 3/4 at 3.65 Å and none at 4.43 Å", "energy_meV_per_magnetic_atom": 4.1}]}, "structure": {"cell": {"a": 5.459, "b": 4.469, "c": 7.839}, "sites": [["Nb", "4c", 0.0096, 0.25, 0.2397], ["V", "4c", 0.2065, 0.25, 0.9134], ["Al", "4c", 0.2125, 0.25, 0.5794]], "relaxed_in": "r²SCAN", "starting_structure": "a calculated one from the Open Quantum Materials Database"}, "ground_state": {"method": "r²SCAN", "program": "dft", "energy_above_hull_meV_per_atom": 146}, "notes_on_the_results": {"notes": ["By their coarse meshes of k-points, the list's energies can be several meV off.", "Spins are opposed in all of the V–V pairs at 3.45 Å and in all at 3.74 Å. The spins form alternating (100) layers, 2.7 Å apart.", "This is the lowest state found from 14 collinear starts. The list's distances and energies, per V, are from rougher runs with fewer k-points, on the structure relaxed from parallel spins. With the two compared states relaxed and with the full k-points, this state lies 14.7 meV per V below parallel spins. The order that is lowest in the list ends 4.0 meV per V above this one. The list leaves out further states, from +9.7 up.", "By our own fit to the orders' energies, the couplings compete. So a non-collinear order, which this search leaves out, may be lower.", "This order ends lower than in the list, after a relaxation that shifts atoms by up to 0.08 Å."]}}